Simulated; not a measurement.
{"material": "ScPt₃ on 6H-SiC(000-1)", "family": "contacts to silicon carbide", "design": {"semiconductor": "6H-SiC", "face": "(000-1)", "contact": "ScPt3"}, "name": "ScPt₃ on 6H-SiC(000-1)", "semiconductor": "6H-SiC", "semiconductor_face": "(000-1)", "contact": "ScPt3", "contact_structure": "relaxed from COD 1523300", "contact_space_group": "Pm-3m", "spin": "none, so any magnetic order is left out", "terminating_element": null, "segregated_element": null, "method": "Periodic cells of alternating semiconductor and contact, each with two interfaces and its own orientation of the contact, which takes the strain. The learned potential PET-MAD chose each cell's endings and arrangement. Our DFT code then relaxed all but the semiconductor's middle in r²SCAN (PAW, 480 eV). A barrier joins r²SCAN's Fermi level to the bulk's HSE06 band edges through the electrostatic potential in that middle, with spin–orbit coupling in the valence edge. It is the named face's, and the interface energy is the mean of that face's and the opposite one's. The interface energy is against the bulk semiconductor and the strained contact, whose strain energy is the learned potential's, at the chemical potentials given, which are in the middle of any range that is left free, and against the pure element for any added atoms. That with no reservoir has each cell at the potentials that favour it least, of those that the two crystals allow. A relaxation has settled once its forces are under 0.12 eV/Å and the next step promises under 0.03 eV, or once they are under 0.35 eV/Å and two steps have gained under 0.03 eV.", "check_against_measurements": {"summary": "This method failed its comparison with measurements on such contacts. Against 8 published barriers of cleanly laid or reacted contacts on bare 6H-SiC, it was 0.39 eV off (root mean square), and 0.18 eV too high on average. Seven more, on oxygen-covered 3C-SiC, were 0.71 eV too low. Over all 15, the difference between two contacts was 0.51 eV off, which is worse than the 0.41 eV of predicting none, and had the right sign in only 12 of 23 pairs that differ by 0.2 eV or more. Most compounds, and interface energies, are unchecked. The calculated gaps are 0.11 to 0.14 eV under the measured ones in Hara's thesis (Kyoto University). So these values are this method's, and aren't known to be a real contact's.", "properties": {}}, "notes": ["on this polar face the barrier is rough, as the potential's slope in the semiconductor's middle is followed in a straight line to the face", "every interface is clean and at 0 K; the search lets the outer 3 to 4 Å of each crystal mix, which for a reactive metal can take up most or all of the contact, as that may be only 11 Å thick", "the search is short and can miss the lowest arrangement, and the barriers have no image lowering or band bending", "the k-mesh is shifted to leave out the zone's centre, so states at a band's very edge aren't sampled; a negative barrier means that the Fermi level lies in the band, and its size is rough", "VASP supplied the band edges' small steps from the k-mesh to the true extrema, and the spin–orbit shift", "the search could add or remove outer atoms, so the element that meets the contact needn't be the one that usually ends this face"], "electron_barrier_eV": 0.83, "hole_barrier_eV": 2.08, "hse06_band_gap_eV": 2.91, "interface_energy_J_per_m2": 1.31, "interface_energy_with_no_reservoir_J_per_m2": 2.24, "values_are": "means over the cells", "cells_without_a_result": 0, "barrier_standard_error_eV": 0.19, "barrier_standard_error_is": "from the 0.27 eV by which such a contact's cells usually scatter", "chemical_potentials_against_the_elements_eV": {"Si": -0.36, "C": -0.36, "Sc": -2.26, "Pt": -0.75}, "cells": [{"contact_face": "(100)", "contact_strains_percent": [-1.6, -5.3], "area_angstrom2": 73.8, "formula": "C72Pt52Sc15Si82", "electron_barrier_eV": 0.73, "hole_barrier_eV": 2.18, "interface_energy_J_per_m2": 1.12, "rough_electron_barrier_at_the_opposite_face_eV": 1.61, "k_mesh": [6, 2, 1], "largest_force_eV_per_angstrom": 0.074, "relaxation_settled": true, "thickest_mixed_layer_angstrom": 0.4, "contact_atoms": 67, "contact_atoms_over_3.6_angstrom_from_the_semiconductors": 46, "structure_from_the_learned_potential": {"lattice_angstrom": [[4.615, 2.664, 0.0], [-9.23, 10.658, 0.0], [0.712, -0.875, 36.577]], "species": ["Sc", "Sc", "Sc", "Sc", "Sc", "Pt", "Pt", "Pt", "Pt", "Pt", "Si", "Pt", "Pt", "Pt", "Pt", "Pt", "Pt", "Pt", "Pt", "Pt", "Si", "Si", "Si", "Si", "Si", "Si", "Si", "Si", "Si", "C", "C", "C", "C", "C", "C", "C", "C", "C", "Si", "Si", "Si", "Si", "Si", "Si", "Si", "Si", "Si", "C", "C", "C", "C", "C", "C", "C", "C", "C", "Si", "Si", "Si", "Si", "Si", "Si", "Si", "Si", "Si", "C", "C", "C", "C", "C", "C", "C", "C", "C", "Si", "Si", "Si", "Si", "Si", "Si", "Si", "Si", "Si", "C", "C", "C", "C", "C", "C", "C", "C", "C", "Si", "Si", "Si", "Si", "Si", "Si", "Si", "Si", "Si", "C", "C", "C", "C", "C", "C", "C", "C", "C", "Si", "Si", "Si", "Si", "Si", "Si", "Si", "Si", "Si", "C", "C", "C", "C", "C", "C", "C", "C", "C", "Si", "Si", "Si", "Si", "Si", "Si", "Si", "Si", "Si", "C", "C", "C", "C", "C", "C", "C", "C", "C", "Si", "Si", "Si", "Si", "Si", "Si", "Si", "Si", "Si", "C", "C", "C", "C", "C", "C", "C", "C", "C", "Si", "Si", "Si", "Si", "Si", "Si", "Si", "Si", "Si", "Pt", "Pt", "Pt", "Pt", "Pt", "Pt", "Pt", "Pt", "Pt", "Pt", "Pt", "Sc", "Pt", "Pt", "Sc", "Sc", "Sc", "Sc", "Pt", "Pt", "Pt", "Pt", "Pt", "Pt", "Pt", "Pt", "Pt", "Pt", "Sc", "Sc", "Sc", "Sc", "Sc", "Pt", "Pt", "Pt", "Pt", "Pt", "Pt", "Pt", "Pt", "Pt", "Pt", "Pt", "Pt", "Pt", "Pt", "Pt"], "cartesian_positions_angstrom": [[-5.855, 8.998, -14.97], [-1.91, 7.896, -14.946], [-4.81, 12.649, -14.811], [-2.922, 4.211, -14.801], [0.743, 3.116, -14.785], [-4.322, 6.704, -14.914], [-3.433, 10.163, -14.881], [3.054, 4.435, -14.802], [-0.62, 5.54, -14.803], [-7.133, 11.35, -14.815], [-3.942, 8.353, -13.0], [-6.157, 7.135, -12.795], [-0.043, 7.431, -12.73], [-7.68, 9.461, -12.725], [0.284, 1.353, -12.707], [1.208, 4.87, -12.695], [2.749, 2.419, -12.68], [-1.248, 3.787, -12.677], [-2.534, 6.43, -12.654], [-5.165, 10.433, -12.647], [-6.15, 7.11, -10.444], [-1.518, 4.413, -10.418], [3.052, 1.802, -10.418], [1.534, 4.462, -10.409], [0.009, 1.76, -10.409], [0.008, 7.114, -10.41], [-7.695, 9.768, -10.407], [-3.053, 7.057, -10.404], [-4.665, 9.809, -10.404], [-3.098, 8.876, -9.829], [0.02, 3.537, -9.756], [3.069, 3.578, -9.752], [-3.073, 3.572, -9.752], [-4.634, 11.575, -9.751], [-4.616, 6.226, -9.758], [-7.683, 11.537, -9.749], [-1.51, 6.195, -9.749], [-6.162, 8.876, -9.753], [-3.085, 8.881, -7.905], [0.008, 3.55, -7.867], [3.076, 3.561, -7.865], [-3.073, 3.56, -7.866], [-4.615, 6.222, -7.874], [-7.688, 11.546, -7.864], [-6.156, 8.88, -7.871], [-1.53, 6.212, -7.864], [-4.622, 11.555, -7.863], [-1.544, 7.997, -7.261], [-3.082, 10.654, -7.258], [-4.615, 7.997, -7.252], [-1.535, 2.672, -7.241], [0.008, 5.328, -7.242], [1.544, 2.664, -7.24], [-0.001, 0.006, -7.24], [-3.076, 5.334, -7.243], [-6.154, 10.656, -7.241], [-6.153, 10.657, -5.35], [-4.612, 7.995, -5.357], [-3.077, 10.656, -5.358], [-3.076, 5.331, -5.352], [-1.54, 7.996, -5.359], [-1.536, 2.667, -5.35], [0.004, 5.33, -5.35], [0.001, 0.002, -5.349], [1.541, 2.666, -5.349], [1.54, 0.889, -4.716], [-6.154, 8.88, -4.721], [-4.614, 11.546, -4.719], [-4.616, 6.218, -4.722], [-3.076, 8.882, -4.72], [1.54, 6.22, -4.716], [-1.537, 6.219, -4.72], [3.078, 3.554, -4.716], [0.002, 3.554, -4.716], [1.538, 0.888, -2.831], [-6.153, 8.882, -2.831], [-4.615, 11.546, -2.831], [-4.615, 6.217, -2.831], [-3.077, 8.882, -2.831], [1.538, 6.217, -2.831], [-1.538, 6.217, -2.831], [3.077, 3.553, -2.831], [0.0, 3.553, -2.831], [0.0, 1.776, -2.204], [-7.692, 9.77, -2.204], [-6.153, 12.434, -2.204], [-1.538, 9.77, -2.204], [-4.615, 9.77, -2.204], [0.0, 7.105, -2.204], [-3.077, 7.105, -2.204], [1.538, 4.441, -2.204], [-1.538, 4.441, -2.204], [0.0, 1.776, -0.317], [-7.692, 9.77, -0.317], [-6.153, 12.434, -0.317], [-1.538, 9.77, -0.317], [-4.615, 9.77, -0.317], [0.0, 7.105, -0.317], [-3.077, 7.105, -0.317], [1.538, 4.441, -0.317], [-1.538, 4.441, -0.317], [-6.153, 10.658, 0.307], [-4.615, 7.993, 0.307], [-3.077, 10.658, 0.307], [-3.077, 5.329, 0.307], [-1.538, 7.993, 0.307], [-1.538, 2.664, 0.307], [0.0, 5.329, 0.307], [0.0, 0.0, 0.307], [1.538, 2.664, 0.307], [-6.153, 10.658, 2.2], [-4.615, 7.993, 2.2], [-3.077, 10.658, 2.2], [-3.077, 5.329, 2.2], [-1.538, 7.993, 2.2], [-1.538, 2.664, 2.2], [0.0, 5.329, 2.2], [0.0, 0.0, 2.2], [1.538, 2.664, 2.2], [0.0, 1.776, 2.831], [-7.692, 9.77, 2.831], [-6.153, 12.434, 2.831], [-1.538, 9.77, 2.831], [-4.615, 9.77, 2.831], [0.0, 7.105, 2.831], [-3.077, 7.105, 2.831], [1.538, 4.441, 2.831], [-1.538, 4.441, 2.831], [-0.005, 1.777, 4.709], [-7.696, 9.765, 4.705], [-6.16, 12.439, 4.707], [-1.538, 9.762, 4.709], [-4.613, 9.758, 4.707], [0.004, 7.1, 4.724], [-3.067, 7.1, 4.72], [1.54, 4.45, 4.719], [-1.538, 4.444, 4.724], [1.534, 0.887, 5.333], [-6.155, 8.875, 5.334], [-4.629, 11.536, 5.317], [-4.611, 6.215, 5.338], [-3.07, 8.871, 5.361], [1.544, 6.224, 5.383], [-1.529, 6.215, 5.383], [3.072, 3.561, 5.36], [0.002, 3.552, 5.337], [-4.647, 11.526, 7.185], [-4.61, 6.224, 7.211], [0.01, 3.55, 7.21], [-7.705, 11.534, 7.207], [-6.167, 8.872, 7.208], [3.074, 3.563, 7.251], [-3.067, 8.869, 7.253], [-3.061, 3.569, 7.287], [-1.514, 6.218, 7.288], [-3.103, 10.653, 7.805], [-4.63, 13.3, 7.806], [-4.623, 8.0, 7.852], [1.543, 2.648, 7.85], [-6.182, 10.638, 7.849], [0.032, 5.308, 7.895], [-3.075, 5.362, 7.898], [-1.511, 8.0, 7.906], [-1.516, 2.679, 7.905], [-3.294, 10.958, 9.629], [-4.461, 12.988, 9.633], [1.404, 2.706, 9.719], [-4.642, 7.847, 9.723], [-6.466, 10.477, 9.712], [-3.362, 5.625, 9.758], [0.112, 4.93, 9.757], [-1.245, 2.876, 9.783], [-1.204, 8.145, 9.785], [0.096, 1.389, 11.113], [-1.834, 10.05, 11.11], [-6.209, 12.294, 11.141], [-4.763, 9.788, 11.138], [0.184, 6.729, 11.221], [-1.772, 4.782, 11.23], [-2.88, 7.467, 11.256], [1.95, 4.417, 11.25], [0.087, 4.676, 13.421], [-3.577, 5.693, 13.421], [-6.321, 10.549, 13.406], [-3.998, 11.88, 13.222], [3.699, 3.529, 13.506], [-2.767, 9.399, 13.5], [1.399, 2.249, 13.49], [-5.026, 8.047, 13.479], [-1.292, 7.045, 13.554], [-2.204, 3.307, 13.557], [-0.382, 2.765, 15.537], [-5.935, 12.353, 15.533], [-3.165, 7.558, 15.535], [0.556, 6.504, 15.541], [-6.876, 8.648, 15.448], [-1.749, 5.168, 15.542], [1.913, 4.096, 15.554], [-4.564, 9.976, 15.518], [-0.85, 8.899, 15.514], [-8.24, 11.011, 15.462], [-2.213, 3.293, 17.613], [1.462, 2.222, 17.613], [-5.021, 8.115, 17.562], [-1.305, 7.028, 17.59], [-4.113, 11.831, 17.585], [0.092, 4.628, 17.617], [3.768, 3.567, 17.614], [-2.708, 9.453, 17.564], [-3.611, 5.692, 17.585], [-6.423, 10.494, 17.582], [-0.377, 2.772, 19.7], [-5.942, 12.352, 19.691], [-3.167, 7.573, 19.582], [0.571, 6.501, 19.664], [-6.899, 8.63, 19.645], [-1.749, 5.171, 19.665], [1.931, 4.101, 19.704], [-4.577, 9.961, 19.651], [-0.86, 8.902, 19.607], [-8.252, 11.022, 19.689]]}, "structure_relaxed_in_r2scan": {"lattice_angstrom": [[4.615, 2.664, 0.0], [-9.23, 10.658, 0.0], [0.709, -0.872, 36.606]], "species": ["Sc", "Sc", "Sc", "Sc", "Sc", "Pt", "Pt", "Pt", "Pt", "Pt", "Si", "Pt", "Pt", "Pt", "Pt", "Pt", "Pt", "Pt", "Pt", "Pt", "Si", "Si", "Si", "Si", "Si", "Si", "Si", "Si", "Si", "C", "C", "C", "C", "C", "C", "C", "C", "C", "Si", "Si", "Si", "Si", "Si", "Si", "Si", "Si", "Si", "C", "C", "C", "C", "C", "C", "C", "C", "C", "Si", "Si", "Si", "Si", "Si", "Si", "Si", "Si", "Si", "C", "C", "C", "C", "C", "C", "C", "C", "C", "Si", "Si", "Si", "Si", "Si", "Si", "Si", "Si", "Si", "C", "C", "C", "C", "C", "C", "C", "C", "C", "Si", "Si", "Si", "Si", "Si", "Si", "Si", "Si", "Si", "C", "C", "C", "C", "C", "C", "C", "C", "C", "Si", "Si", "Si", "Si", "Si", "Si", "Si", "Si", "Si", "C", "C", "C", "C", "C", "C", "C", "C", "C", "Si", "Si", "Si", "Si", "Si", "Si", "Si", "Si", "Si", "C", "C", "C", "C", "C", "C", "C", "C", "C", "Si", "Si", "Si", "Si", "Si", "Si", "Si", "Si", "Si", "C", "C", "C", "C", "C", "C", "C", "C", "C", "Si", "Si", "Si", "Si", "Si", "Si", "Si", "Si", "Si", "Pt", "Pt", "Pt", "Pt", "Pt", "Pt", "Pt", "Pt", "Pt", "Pt", "Pt", "Sc", "Pt", "Pt", "Sc", "Sc", "Sc", "Sc", "Pt", "Pt", "Pt", "Pt", "Pt", "Pt", "Pt", "Pt", "Pt", "Pt", "Sc", "Sc", "Sc", "Sc", "Sc", "Pt", "Pt", "Pt", "Pt", "Pt", "Pt", "Pt", "Pt", "Pt", "Pt", "Pt", "Pt", "Pt", "Pt", "Pt"], "cartesian_positions_angstrom": [[-5.841, 8.992, -14.985], [-1.952, 7.898, -14.959], [-4.813, 12.649, -14.832], [-2.942, 4.217, -14.813], [0.734, 3.117, -14.809], [-4.346, 6.674, -14.923], [-3.436, 10.191, -14.888], [3.046, 4.434, -14.776], [-0.634, 5.545, -14.798], [-7.135, 11.339, -14.799], [-3.985, 8.33, -12.996], [-6.18, 7.115, -12.793], [-0.112, 7.407, -12.737], [-7.648, 9.447, -12.736], [0.286, 1.349, -12.71], [1.186, 4.876, -12.698], [2.761, 2.411, -12.684], [-1.272, 3.792, -12.677], [-2.602, 6.418, -12.655], [-5.137, 10.422, -12.641], [-6.149, 7.112, -10.432], [-1.525, 4.424, -10.416], [3.064, 1.787, -10.424], [1.538, 4.469, -10.41], [0.011, 1.758, -10.413], [0.002, 7.119, -10.408], [-7.677, 9.76, -10.408], [-3.052, 7.061, -10.397], [-4.661, 9.801, -10.387], [-3.093, 8.877, -9.816], [0.023, 3.538, -9.769], [3.072, 3.573, -9.764], [-3.075, 3.577, -9.748], [-4.619, 11.574, -9.749], [-4.615, 6.228, -9.75], [-7.676, 11.533, -9.758], [-1.508, 6.198, -9.743], [-6.155, 8.871, -9.733], [-3.084, 8.88, -7.898], [0.009, 3.548, -7.874], [3.076, 3.559, -7.874], [-3.074, 3.562, -7.866], [-4.614, 6.223, -7.87], [-7.684, 11.542, -7.872], [-6.153, 8.878, -7.862], [-1.528, 6.21, -7.861], [-4.618, 11.556, -7.862], [-1.542, 7.995, -7.254], [-3.081, 10.654, -7.248], [-4.613, 7.995, -7.238], [-1.535, 2.67, -7.243], [0.01, 5.324, -7.238], [1.544, 2.662, -7.243], [0.0, 0.008, -7.24], [-3.076, 5.334, -7.235], [-6.15, 10.656, -7.236], [-6.153, 10.658, -5.349], [-4.613, 7.994, -5.351], [-3.078, 10.655, -5.354], [-3.077, 5.331, -5.349], [-1.54, 7.995, -5.357], [-1.536, 2.666, -5.351], [0.004, 5.328, -5.349], [0.0, 0.003, -5.35], [1.54, 2.664, -5.352], [1.539, 0.889, -4.714], [-6.154, 8.881, -4.716], [-4.614, 11.547, -4.715], [-4.616, 6.217, -4.716], [-3.076, 8.882, -4.714], [1.54, 6.218, -4.714], [-1.536, 6.218, -4.717], [3.077, 3.554, -4.715], [0.002, 3.552, -4.714], [1.538, 0.888, -2.831], [-6.153, 8.882, -2.831], [-4.615, 11.546, -2.831], [-4.615, 6.217, -2.831], [-3.077, 8.882, -2.831], [1.538, 6.217, -2.831], [-1.538, 6.217, -2.831], [3.077, 3.553, -2.831], [0.0, 3.553, -2.831], [0.0, 1.776, -2.204], [-7.692, 9.77, -2.204], [-6.153, 12.434, -2.204], [-1.538, 9.77, -2.204], [-4.615, 9.77, -2.204], [0.0, 7.105, -2.204], [-3.077, 7.105, -2.204], [1.538, 4.441, -2.204], [-1.538, 4.441, -2.204], [0.0, 1.776, -0.317], [-7.692, 9.77, -0.317], [-6.153, 12.434, -0.317], [-1.538, 9.77, -0.317], [-4.615, 9.77, -0.317], [0.0, 7.105, -0.317], [-3.077, 7.105, -0.317], [1.538, 4.441, -0.317], [-1.538, 4.441, -0.317], [-6.153, 10.658, 0.307], [-4.615, 7.993, 0.307], [-3.077, 10.658, 0.307], [-3.077, 5.329, 0.307], [-1.538, 7.993, 0.307], [-1.538, 2.664, 0.307], [0.0, 5.329, 0.307], [0.0, 0.0, 0.307], [1.538, 2.664, 0.307], [-6.153, 10.658, 2.2], [-4.615, 7.993, 2.2], [-3.077, 10.658, 2.2], [-3.077, 5.329, 2.2], [-1.538, 7.993, 2.2], [-1.538, 2.664, 2.2], [0.0, 5.329, 2.2], [0.0, 0.0, 2.2], [1.538, 2.664, 2.2], [0.0, 1.776, 2.831], [-7.692, 9.77, 2.831], [-6.153, 12.434, 2.831], [-1.538, 9.77, 2.831], [-4.615, 9.77, 2.831], [0.0, 7.105, 2.831], [-3.077, 7.105, 2.831], [1.538, 4.441, 2.831], [-1.538, 4.441, 2.831], [-0.003, 1.777, 4.71], [-7.694, 9.767, 4.707], [-6.159, 12.44, 4.709], [-1.537, 9.764, 4.71], [-4.612, 9.76, 4.709], [0.007, 7.102, 4.724], [-3.065, 7.103, 4.72], [1.544, 4.45, 4.721], [-1.536, 4.446, 4.724], [1.535, 0.888, 5.331], [-6.154, 8.876, 5.332], [-4.626, 11.538, 5.32], [-4.609, 6.219, 5.332], [-3.069, 8.877, 5.357], [1.546, 6.223, 5.377], [-1.527, 6.218, 5.377], [3.078, 3.558, 5.357], [0.006, 3.553, 5.332], [-4.643, 11.528, 7.185], [-4.604, 6.227, 7.204], [0.016, 3.552, 7.203], [-7.701, 11.539, 7.206], [-6.161, 8.873, 7.207], [3.078, 3.559, 7.251], [-3.067, 8.875, 7.252], [-3.058, 3.565, 7.285], [-1.514, 6.222, 7.284], [-3.099, 10.662, 7.818], [-4.621, 13.297, 7.819], [-4.619, 8.001, 7.845], [1.546, 2.651, 7.844], [-6.182, 10.638, 7.843], [0.031, 5.31, 7.888], [-3.073, 5.36, 7.887], [-1.509, 8.008, 7.891], [-1.509, 2.677, 7.892], [-3.278, 10.93, 9.656], [-4.474, 13.01, 9.658], [1.402, 2.727, 9.714], [-4.623, 7.836, 9.715], [-6.429, 10.497, 9.71], [-3.354, 5.602, 9.745], [0.099, 4.941, 9.744], [-1.223, 2.849, 9.768], [-1.212, 8.166, 9.766], [0.118, 1.405, 11.13], [-1.8, 10.051, 11.124], [-6.211, 12.302, 11.144], [-4.758, 9.776, 11.142], [0.144, 6.745, 11.224], [-1.774, 4.734, 11.232], [-2.864, 7.418, 11.229], [1.917, 4.455, 11.229], [0.06, 4.661, 13.392], [-3.609, 5.687, 13.386], [-6.349, 10.539, 13.385], [-4.044, 11.863, 13.378], [3.7, 3.533, 13.476], [-2.774, 9.403, 13.466], [1.402, 2.258, 13.531], [-5.031, 8.058, 13.521], [-1.315, 7.044, 13.58], [-2.227, 3.303, 13.585], [-0.394, 2.769, 15.539], [-5.951, 12.358, 15.535], [-3.176, 7.561, 15.534], [0.531, 6.502, 15.546], [-6.885, 8.642, 15.476], [-1.774, 5.167, 15.546], [1.904, 4.101, 15.551], [-4.577, 9.97, 15.518], [-0.864, 8.9, 15.514], [-8.253, 11.021, 15.489], [-2.226, 3.296, 17.64], [1.453, 2.232, 17.647], [-5.031, 8.114, 17.59], [-1.32, 7.033, 17.61], [-4.118, 11.838, 17.614], [0.079, 4.632, 17.616], [3.763, 3.573, 17.62], [-2.721, 9.45, 17.576], [-3.624, 5.7, 17.59], [-6.424, 10.494, 17.593], [-0.388, 2.772, 19.725], [-5.951, 12.36, 19.717], [-3.18, 7.572, 19.62], [0.55, 6.503, 19.673], [-6.9, 8.632, 19.66], [-1.762, 5.168, 19.685], [1.92, 4.106, 19.726], [-4.585, 9.971, 19.672], [-0.874, 8.901, 19.625], [-8.26, 11.027, 19.72]]}}, {"contact_face": "(110)", "contact_strains_percent": [3.1, -5.3], "area_angstrom2": 65.6, "formula": "C64Pt42Sc12Si72", "electron_barrier_eV": 0.94, "hole_barrier_eV": 1.97, "interface_energy_J_per_m2": 1.5, "rough_electron_barrier_at_the_opposite_face_eV": 1.69, "k_mesh": [6, 2, 1], "largest_force_eV_per_angstrom": 0.069, "relaxation_settled": true, "thickest_mixed_layer_angstrom": 0.0, "contact_atoms": 54, "contact_atoms_over_3.6_angstrom_from_the_semiconductors": 36, "structure_from_the_learned_potential": {"lattice_angstrom": [[4.615, 2.664, 0.0], [-6.153, 10.658, 0.0], [-2.903, 0.697, 35.285]], "species": ["Pt", "Pt", "Pt", "Pt", "Pt", "Pt", "Pt", "Pt", "Pt", "Sc", "Sc", "Sc", "Pt", "Pt", "Pt", "Pt", "Pt", "Pt", "Si", "Si", "Si", "Si", "Si", "Si", "Si", "Si", "C", "C", "C", "C", "C", "C", "C", "C", "Si", "Si", "Si", "Si", "Si", "Si", "Si", "Si", "C", "C", "C", "C", "C", "C", "C", "C", "Si", "Si", "Si", "Si", "Si", "Si", "Si", "Si", "C", "C", "C", "C", "C", "C", "C", "C", "Si", "Si", "Si", "Si", "Si", "Si", "Si", "Si", "C", "C", "C", "C", "C", "C", "C", "C", "Si", "Si", "Si", "Si", "Si", "Si", "Si", "Si", "C", "C", "C", "C", "C", "C", "C", "C", "Si", "Si", "Si", "Si", "Si", "Si", "Si", "Si", "C", "C", "C", "C", "C", "C", "C", "C", "Si", "Si", "Si", "Si", "Si", "Si", "Si", "Si", "C", "C", "C", "C", "C", "C", "C", "C", "Si", "Si", "Si", "Si", "Si", "Si", "Si", "Si", "C", "C", "C", "C", "C", "C", "C", "C", "Si", "Si", "Si", "Si", "Si", "Si", "Si", "Si", "Pt", "Pt", "Pt", "Pt", "Pt", "Pt", "Pt", "Sc", "Pt", "Pt", "Sc", "Sc", "Pt", "Pt", "Pt", "Pt", "Pt", "Pt", "Sc", "Pt", "Sc", "Pt", "Sc", "Pt", "Pt", "Pt", "Pt", "Pt", "Pt", "Pt", "Sc", "Pt", "Sc", "Pt", "Sc", "Pt"], "cartesian_positions_angstrom": [[-2.74, 11.734, -15.492], [-5.046, 10.413, -15.486], [1.355, 4.641, -15.452], [-2.983, 6.838, -15.447], [-0.685, 8.17, -15.403], [-0.941, 3.31, -15.4], [-0.6, 10.61, -14.046], [3.571, 3.539, -14.05], [1.49, 7.065, -13.957], [1.255, 2.184, -13.932], [-2.888, 9.292, -13.935], [-0.821, 5.74, -13.85], [-3.009, 6.896, -12.675], [1.358, 4.573, -12.668], [-5.027, 10.331, -12.675], [-2.761, 11.826, -12.673], [-0.654, 8.282, -12.475], [-0.989, 3.19, -12.474], [-4.631, 9.81, -10.451], [-3.078, 12.391, -10.451], [-1.492, 9.674, -10.454], [-0.06, 1.87, -10.446], [-1.493, 4.376, -10.421], [-0.042, 7.17, -10.419], [-3.066, 7.089, -10.393], [1.499, 4.445, -10.388], [3.07, 3.543, -9.816], [-1.521, 11.5, -9.808], [-3.083, 8.892, -9.803], [1.517, 6.248, -9.798], [1.496, 0.931, -9.784], [-1.521, 6.186, -9.78], [0.025, 8.892, -9.672], [0.01, 3.568, -9.648], [-1.533, 11.532, -7.906], [3.078, 3.548, -7.904], [-3.079, 8.888, -7.9], [1.533, 6.23, -7.889], [1.524, 0.903, -7.894], [-1.531, 6.207, -7.881], [0.006, 8.887, -7.828], [0.003, 3.556, -7.815], [-1.541, 13.315, -7.271], [-3.082, 10.662, -7.272], [-1.546, 7.992, -7.252], [3.065, 5.323, -7.25], [-4.612, 8.005, -7.241], [-3.066, 5.328, -7.232], [1.548, 2.665, -7.236], [0.005, 5.342, -7.229], [-4.614, 8.001, -5.352], [-3.077, 10.661, -5.368], [-3.07, 5.328, -5.345], [-1.543, 7.993, -5.356], [-1.543, 2.66, -5.355], [0.003, 5.336, -5.344], [-0.001, -0.002, -5.367], [1.546, 2.663, -5.35], [-1.541, 11.547, -4.722], [1.537, 0.885, -4.723], [-0.001, 8.882, -4.721], [-3.076, 8.887, -4.719], [1.541, 6.217, -4.711], [-1.537, 6.22, -4.712], [3.081, 3.551, -4.717], [-0.0, 3.552, -4.721], [-1.538, 11.546, -2.831], [1.538, 0.888, -2.831], [0.0, 8.882, -2.831], [-3.077, 8.882, -2.831], [1.538, 6.217, -2.831], [-1.538, 6.217, -2.831], [3.077, 3.553, -2.831], [0.0, 3.553, -2.831], [-3.077, 12.434, -2.204], [0.0, 1.776, -2.204], [-1.538, 9.77, -2.204], [-4.615, 9.77, -2.204], [0.0, 7.105, -2.204], [-3.077, 7.105, -2.204], [1.538, 4.441, -2.204], [-1.538, 4.441, -2.204], [-3.077, 12.434, -0.317], [0.0, 1.776, -0.317], [-1.538, 9.77, -0.317], [-4.615, 9.77, -0.317], [0.0, 7.105, -0.317], [-3.077, 7.105, -0.317], [1.538, 4.441, -0.317], [-1.538, 4.441, -0.317], [-4.615, 7.993, 0.307], [-3.077, 10.658, 0.307], [-3.077, 5.329, 0.307], [-1.538, 7.993, 0.307], [-1.538, 2.664, 0.307], [0.0, 5.329, 0.307], [0.0, 0.0, 0.307], [1.538, 2.664, 0.307], [-4.615, 7.993, 2.2], [-3.077, 10.658, 2.2], [-3.077, 5.329, 2.2], [-1.538, 7.993, 2.2], [-1.538, 2.664, 2.2], [0.0, 5.329, 2.2], [0.0, 0.0, 2.2], [1.538, 2.664, 2.2], [-3.077, 12.434, 2.831], [0.0, 1.776, 2.831], [-1.538, 9.77, 2.831], [-4.615, 9.77, 2.831], [0.0, 7.105, 2.831], [-3.077, 7.105, 2.831], [1.538, 4.441, 2.831], [-1.538, 4.441, 2.831], [-3.075, 12.435, 4.723], [-0.002, 1.77, 4.718], [-1.543, 9.772, 4.709], [-4.614, 9.772, 4.721], [0.004, 7.093, 4.701], [-3.082, 7.112, 4.716], [1.544, 4.425, 4.722], [-1.543, 4.444, 4.705], [-1.54, 11.548, 5.353], [1.541, 0.887, 5.359], [-0.013, 8.864, 5.316], [-3.072, 8.894, 5.372], [1.55, 6.201, 5.336], [-1.541, 6.23, 5.34], [3.091, 3.546, 5.392], [-0.02, 3.548, 5.334], [-0.019, 8.841, 7.18], [-0.04, 3.552, 7.206], [1.558, 6.192, 7.214], [-1.546, 6.235, 7.22], [-1.523, 11.545, 7.236], [1.548, 0.9, 7.245], [-3.076, 8.9, 7.27], [3.1, 3.538, 7.305], [-0.005, 10.616, 7.77], [-3.069, 5.301, 7.766], [-0.008, 5.348, 7.793], [1.499, 2.68, 7.814], [-3.061, 10.705, 7.926], [-6.085, 10.627, 7.933], [-1.56, 7.993, 7.95], [3.065, 5.316, 7.966], [0.206, 10.175, 9.537], [1.374, 8.222, 9.587], [1.246, 3.071, 9.607], [0.158, 5.136, 9.626], [-3.077, 10.974, 9.823], [-5.73, 10.52, 9.832], [-1.844, 7.943, 9.909], [2.868, 5.144, 9.938], [2.976, 2.436, 10.965], [-3.968, 9.152, 11.063], [-1.479, 5.826, 11.097], [1.25, 6.54, 11.149], [-1.372, 9.988, 11.203], [0.181, 1.791, 11.219], [-3.705, 6.496, 12.679], [0.698, 4.183, 12.728], [-1.217, 12.627, 12.822], [-1.62, 2.882, 12.898], [-1.38, 7.824, 12.886], [-3.535, 11.288, 12.921], [-1.498, 5.376, 14.053], [0.819, 6.68, 14.093], [-1.3, 10.195, 14.141], [-3.623, 8.874, 14.152], [2.807, 3.088, 14.146], [0.492, 1.773, 14.168], [-3.703, 6.426, 15.562], [-1.402, 7.77, 15.599], [-5.775, 9.98, 15.625], [-3.468, 11.312, 15.624], [-1.673, 2.908, 15.644], [0.637, 4.241, 15.535], [0.766, 6.672, 16.992], [-1.542, 5.345, 16.974], [-1.269, 10.194, 16.995], [-3.582, 8.866, 17.014], [2.811, 3.114, 16.99], [0.506, 1.786, 16.989], [-1.407, 7.766, 18.492], [-3.715, 6.434, 18.456], [-3.456, 11.303, 18.46], [-5.768, 9.976, 18.44], [0.631, 4.24, 18.434], [-1.673, 2.907, 18.439]]}, "structure_relaxed_in_r2scan": {"lattice_angstrom": [[4.615, 2.664, 0.0], [-6.153, 10.658, 0.0], [-2.901, 0.703, 35.246]], "species": ["Pt", "Pt", "Pt", "Pt", "Pt", "Pt", "Pt", "Pt", "Pt", "Sc", "Sc", "Sc", "Pt", "Pt", "Pt", "Pt", "Pt", "Pt", "Si", "Si", "Si", "Si", "Si", "Si", "Si", "Si", "C", "C", "C", "C", "C", "C", "C", "C", "Si", "Si", "Si", "Si", "Si", "Si", "Si", "Si", "C", "C", "C", "C", "C", "C", "C", "C", "Si", "Si", "Si", "Si", "Si", "Si", "Si", "Si", "C", "C", "C", "C", "C", "C", "C", "C", "Si", "Si", "Si", "Si", "Si", "Si", "Si", "Si", "C", "C", "C", "C", "C", "C", "C", "C", "Si", "Si", "Si", "Si", "Si", "Si", "Si", "Si", "C", "C", "C", "C", "C", "C", "C", "C", "Si", "Si", "Si", "Si", "Si", "Si", "Si", "Si", "C", "C", "C", "C", "C", "C", "C", "C", "Si", "Si", "Si", "Si", "Si", "Si", "Si", "Si", "C", "C", "C", "C", "C", "C", "C", "C", "Si", "Si", "Si", "Si", "Si", "Si", "Si", "Si", "C", "C", "C", "C", "C", "C", "C", "C", "Si", "Si", "Si", "Si", "Si", "Si", "Si", "Si", "Pt", "Pt", "Pt", "Pt", "Pt", "Pt", "Pt", "Sc", "Pt", "Pt", "Sc", "Sc", "Pt", "Pt", "Pt", "Pt", "Pt", "Pt", "Sc", "Pt", "Sc", "Pt", "Sc", "Pt", "Pt", "Pt", "Pt", "Pt", "Pt", "Pt", "Sc", "Pt", "Sc", "Pt", "Sc", "Pt"], "cartesian_positions_angstrom": [[-2.73, 11.724, -15.475], [-5.06, 10.419, -15.477], [1.37, 4.652, -15.448], [-2.991, 6.823, -15.454], [-0.691, 8.169, -15.398], [-0.933, 3.319, -15.391], [-0.616, 10.605, -14.042], [3.593, 3.552, -14.042], [1.494, 7.064, -13.967], [1.271, 2.193, -13.943], [-2.897, 9.284, -13.946], [-0.82, 5.747, -13.864], [-2.992, 6.907, -12.697], [1.346, 4.565, -12.684], [-5.013, 10.338, -12.67], [-2.764, 11.836, -12.665], [-0.651, 8.285, -12.46], [-0.98, 3.182, -12.468], [-4.622, 9.806, -10.435], [-3.082, 12.403, -10.432], [-1.491, 9.675, -10.443], [-0.062, 1.883, -10.432], [-1.485, 4.372, -10.406], [-0.038, 7.16, -10.405], [-3.057, 7.093, -10.389], [1.5, 4.443, -10.376], [3.07, 3.546, -9.809], [-1.519, 11.497, -9.817], [-3.079, 8.889, -9.799], [1.52, 6.243, -9.797], [1.494, 0.935, -9.788], [-1.52, 6.182, -9.782], [0.037, 8.894, -9.68], [0.02, 3.572, -9.631], [-1.534, 11.526, -7.904], [3.074, 3.547, -7.895], [-3.081, 8.888, -7.896], [1.531, 6.228, -7.881], [1.518, 0.906, -7.891], [-1.529, 6.201, -7.878], [0.009, 8.886, -7.829], [0.006, 3.556, -7.805], [-1.543, 13.312, -7.269], [-3.086, 10.664, -7.27], [-1.544, 7.99, -7.254], [3.065, 5.323, -7.243], [-4.612, 8.002, -7.237], [-3.067, 5.328, -7.229], [1.547, 2.663, -7.223], [0.005, 5.34, -7.219], [-4.616, 8.0, -5.351], [-3.08, 10.66, -5.366], [-3.072, 5.327, -5.344], [-1.544, 7.992, -5.356], [-1.546, 2.659, -5.35], [0.001, 5.337, -5.34], [-0.002, -0.004, -5.364], [1.544, 2.661, -5.344], [-1.542, 11.546, -4.72], [1.536, 0.884, -4.719], [-0.002, 8.882, -4.72], [-3.077, 8.885, -4.719], [1.54, 6.218, -4.707], [-1.539, 6.22, -4.709], [3.079, 3.55, -4.714], [-0.002, 3.552, -4.717], [-1.538, 11.546, -2.831], [1.538, 0.888, -2.831], [0.0, 8.882, -2.831], [-3.077, 8.882, -2.831], [1.538, 6.217, -2.831], [-1.538, 6.217, -2.831], [3.077, 3.553, -2.831], [0.0, 3.553, -2.831], [-3.077, 12.434, -2.204], [0.0, 1.776, -2.204], [-1.538, 9.77, -2.204], [-4.615, 9.77, -2.204], [0.0, 7.105, -2.204], [-3.077, 7.105, -2.204], [1.538, 4.441, -2.204], [-1.538, 4.441, -2.204], [-3.077, 12.434, -0.317], [0.0, 1.776, -0.317], [-1.538, 9.77, -0.317], [-4.615, 9.77, -0.317], [0.0, 7.105, -0.317], [-3.077, 7.105, -0.317], [1.538, 4.441, -0.317], [-1.538, 4.441, -0.317], [-4.615, 7.993, 0.307], [-3.077, 10.658, 0.307], [-3.077, 5.329, 0.307], [-1.538, 7.993, 0.307], [-1.538, 2.664, 0.307], [0.0, 5.329, 0.307], [0.0, 0.0, 0.307], [1.538, 2.664, 0.307], [-4.615, 7.993, 2.2], [-3.077, 10.658, 2.2], [-3.077, 5.329, 2.2], [-1.538, 7.993, 2.2], [-1.538, 2.664, 2.2], [0.0, 5.329, 2.2], [0.0, 0.0, 2.2], [1.538, 2.664, 2.2], [-3.077, 12.434, 2.831], [0.0, 1.776, 2.831], [-1.538, 9.77, 2.831], [-4.615, 9.77, 2.831], [0.0, 7.105, 2.831], [-3.077, 7.105, 2.831], [1.538, 4.441, 2.831], [-1.538, 4.441, 2.831], [-3.074, 12.435, 4.725], [-0.002, 1.772, 4.72], [-1.543, 9.772, 4.711], [-4.615, 9.773, 4.724], [0.003, 7.094, 4.702], [-3.081, 7.111, 4.72], [1.543, 4.43, 4.724], [-1.544, 4.446, 4.707], [-1.541, 11.548, 5.35], [1.541, 0.888, 5.356], [-0.014, 8.863, 5.312], [-3.072, 8.895, 5.37], [1.549, 6.203, 5.334], [-1.54, 6.231, 5.339], [3.091, 3.547, 5.387], [-0.019, 3.55, 5.33], [-0.016, 8.843, 7.176], [-0.039, 3.556, 7.204], [1.555, 6.194, 7.215], [-1.548, 6.238, 7.225], [-1.526, 11.542, 7.237], [1.544, 0.899, 7.247], [-3.078, 8.9, 7.272], [3.097, 3.539, 7.305], [-0.006, 10.614, 7.763], [-3.069, 5.303, 7.758], [-0.009, 5.35, 7.794], [1.496, 2.68, 7.81], [-3.068, 10.709, 7.929], [-6.086, 10.622, 7.936], [-1.561, 7.998, 7.95], [3.064, 5.317, 7.963], [0.199, 10.172, 9.533], [1.374, 8.23, 9.577], [1.242, 3.062, 9.607], [0.153, 5.129, 9.63], [-3.053, 10.982, 9.837], [-5.734, 10.496, 9.843], [-1.868, 7.943, 9.92], [2.859, 5.142, 9.944], [2.972, 2.471, 10.984], [-3.941, 9.151, 11.059], [-1.488, 5.785, 11.122], [1.209, 6.548, 11.15], [-1.352, 10.0, 11.229], [0.2, 1.784, 11.215], [-3.702, 6.506, 12.694], [0.698, 4.197, 12.77], [-1.202, 12.622, 12.838], [-1.615, 2.895, 12.879], [-1.37, 7.818, 12.87], [-3.531, 11.292, 12.91], [-1.506, 5.375, 14.06], [0.814, 6.68, 14.098], [-1.296, 10.194, 14.128], [-3.618, 8.872, 14.155], [2.819, 3.099, 14.137], [0.501, 1.78, 14.169], [-3.706, 6.435, 15.542], [-1.397, 7.769, 15.588], [-5.767, 9.984, 15.606], [-3.46, 11.316, 15.608], [-1.669, 2.91, 15.618], [0.645, 4.242, 15.537], [0.764, 6.675, 16.986], [-1.543, 5.339, 16.955], [-1.262, 10.201, 16.968], [-3.576, 8.869, 17.001], [2.817, 3.115, 16.977], [0.508, 1.79, 16.983], [-1.403, 7.77, 18.446], [-3.71, 6.44, 18.433], [-3.461, 11.305, 18.424], [-5.778, 9.973, 18.419], [0.638, 4.25, 18.407], [-1.664, 2.913, 18.426]]}}], "notes_on_the_results": {"notes": ["the search could add or remove atoms at the chemical potentials given, as if from a reservoir, and the interface energy includes what that gained; had the two crystals been their only source, with pure elements left over, the same cells would give 2.24 J/m², or less if those elements reacted in turn"]}, "run_times": ["structure search with the learned potential PET-MAD, 3 runs (73 to 221 atoms): 512 to 1,096 s each on 16 vCPUs (AMD EPYC).", "r²SCAN relaxation in our DFT code, 2 runs (190 to 221 atoms): 391 to 903 s each on 16 vCPUs (AMD EPYC, Intel Xeon).", "r²SCAN single point in our DFT code (221 atoms): 887 s on 16 vCPUs (AMD EPYC).", "r²SCAN single point in our DFT code (190 atoms): 188 s on 16 vCPUs (AMD EPYC)."]}